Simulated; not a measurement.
{"formula": "MgFeGe4", "space_group": "I4/mcm", "property": "magnetic ground state among collinear orders", "method": {"name": "r²SCAN", "program": "dft", "known_error": "On metals of V to Ni other than oxides and halides in our tests, it told rightly whether a magnet has a net moment or is an antiferromagnet in 82 of 96, made strong magnets' net moments 14% too large on average, and gave moments to 13 of 22 that have no magnetic order. Its competing phases and elements may have used any of our builds. Put on one zero, their energies agreed within 0.13 meV per atom in nine of ten, but about one magnetic run in fifty ended in another state."}, "notes": ["The moments are spins alone, and a site's is that within a sphere whose radius is about 0.4 of its atom's shortest bond.", "r²SCAN puts the magnetic metals Cr, Fe and Co too low in energy beside many of their compounds, so one that has been made can seem unstable, most of all where that element is among its competing phases.", "Plain r²SCAN's moments in the antiferromagnetic metals that we tested were about right where the measured ones are large, but 1 to 2 μB too high where those are about 2 μB or less. Plain r²SCAN also gives moments, small or large, to many metals that have no magnetic order."], "values": {"magnetic_order": "antiferromagnetic", "kind_of_order_is_decided_in_this_method": true, "net_moment_μB_per_formula_unit": 0.0, "site_moments_μB": {"Fe": [1.13, -1.13], "Ge": [0.03, -0.03]}}, "structure": {"cell": {"a": 6.053, "c": 10.766}, "sites": [["Mg", "4c", 0, 0, 0], ["Fe", "4a", 0, 0, 0.25], ["Ge", "16l", 0.1511, 0.6511, 0.1496]], "relaxed_in": "r²SCAN", "starting_structure": "a guess, made by putting other elements into a structure that a learned potential had relaxed, and scaling its cell"}, "ground_state": {"method": "r²SCAN", "program": "dft", "energy_above_hull_meV_per_atom": 192}, "notes_on_the_results": {"notes": ["Spins are parallel out to 4.28 Å, and opposed in all of the Fe–Fe pairs at 5.38 Å and in none at 6.05 Å. The spins form alternating (001) layers, 5.4 Å apart.", "This is the lowest state found from eight collinear starts. With the two compared states relaxed and with the full k-points, this state lies 21 meV per Fe below the state without moments."]}}